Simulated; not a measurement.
{"material": "amorphous SiO₂/largely crystalline HfO₂ with an oxide layer of 50% Sn and 50% Te", "family": "dipole layers between amorphous silica and largely crystalline hafnia", "design": {"dopant": "Sn", "codopant": "Te", "share": 50}, "added_cations_1e14_per_cm2": {"Sn": 3.63, "Te": 3.63}, "method": "Learned potentials made this structure. NEP89 quenched the two films, and PET-MAD relaxed them, and then, with every mass set to 25 u, melted the middle of the stack at 5000 K, held it at 3200 K for 4.5 ps, cooled it to 1400 K in 9 ps and then to 100 K, and relaxed it. r²SCAN at 500 eV (PAW, Γ point, dipole correction) then relaxed it for up to 12 steps, towards 0.12 eV/Å. Atoms tagged 0 stayed where the potentials put them, and those tagged 2 moved as one body. The undoped stacks' and crystalline oxides' values were calculated beforehand in the DFT code, with the same PAW files. A threshold shift is the vacuum step of a blank, which is the same stack with a layer of HfO₂, less this stack's.", "check_against_measurements": "This method missed its check: for six elements, differences between mean shifts were 0.32 V off, where 0.25 was allowed and predicting no change gives 0.44. That supports a large change's direction, and not its size. The other quantities are unchecked. No measured shift was compared for Sn. No measured shift was compared for Te.", "limits": "There is no silicon channel, gate metal or fixed charge, and the layer was put at the interface by hand. The potentials have no explicit long-range electrostatics. PET-MAD's energies favour large dipoles more than r²SCAN's do, so it probably exaggerates differences between layers. The slab's free faces can set its gap. The melt's height is fixed by an assumed volume for each oxide, which the added thickness mostly repeats.", "note": "This is one small glass. Its step scatters from glass to glass by 0.6 to 1.2 V, depending on the layer, so only the mean of many is a prediction. A state's shares are as the DFT code divides it among the atoms, and another division would give other shares.", "zero_of_the_shifts": "The blank only adds HfO₂ to HfO₂, which should shift nothing, yet its vacuum step lies 0.26 ± 0.05 V from that of the stack with no layer, for an unknown cause. So the zero of these shifts is unsure by about that much, and those from the blank were mostly more negative than the measured ones.", "threshold_shift_of_all_cells_V": {"mean": -0.39, "standard_error": 0.078, "cells": 126, "mean_from_the_stack_with_no_layer": -0.134}, "r2SCAN": {"vacuum_step_hafnia_less_silica_eV": -0.01, "slab_gap_eV": 2.196, "highest_filled_state_shares": {"O": 0.96, "Si": 0.0, "Hf": 0.04, "Sn": 0.0, "Te": 0.0}, "lowest_empty_state_shares": {"O": 0.57, "Si": 0.02, "Hf": 0.03, "Sn": 0.29, "Te": 0.09}, "threshold_shift_V": -1.635, "largest_force_left_eV_per_angstrom": 0.139, "dopants": {"Sn": {"effective_coordination_number": 4.94, "oxygen_bond_angstrom": 2.032, "share_of_its_oxygens_on_Si": 0.42, "share_of_its_oxygens_on_Hf": 0.37}, "Te": {"effective_coordination_number": 3.15, "oxygen_bond_angstrom": 1.927, "share_of_its_oxygens_on_Si": 0.08, "share_of_its_oxygens_on_Hf": 0.5}}, "Si_O_Si_bridges": 42, "oxygens_on_one_Si": 12, "O_O_bonds": 0}, "structure_from_the_learned_potentials": {"cell_angstrom": [10.5, 10.5, 30.0], "elements": "O O O O O O Si Si Si O O O Si O Si Si Si Si O O O O O Si O O O Si O O Si O O O Si O O O Si O O Si O O O O O Si Si O Si O O O O O Si O O Si O Si O Si Si Si O O Si O O O O Hf Hf O Hf Hf O O Hf O O O Hf O O O O O O O Hf O Hf O O O O O Hf Hf O O O Hf Hf Hf O Hf O Hf O O O Hf O Hf O O O O O Hf O O O O O Hf O O Hf O Hf O O O Hf O O Hf Hf O O O O O O O Sn O Sn Te Sn O O O Sn Te O O O O Te Te O O", "tags": "110011000000110100011000011101011011011011000001000010111000010101010111122221121222212121222121212221222112111121121212212111122212111111112212111111111111111111111111", "positions_angstrom": [[0.45, 5.523, 12.375], [3.497, 5.172, 10.819], [2.245, 6.961, 6.104], [9.739, 0.756, 5.317], [10.273, 1.328, 10.63], [6.106, 10.192, 10.685], [4.377, 3.445, 6.885], [8.325, 4.834, 6.665], [2.793, 5.748, 7.032], [3.972, 4.904, 6.253], [1.731, 2.239, 8.955], [9.006, 8.667, 5.645], [5.513, 3.925, 17.731], [8.676, 9.866, 11.074], [6.05, 4.673, 8.893], [7.353, 0.121, 11.612], [5.438, 9.182, 6.721], [8.047, 7.608, 6.442], [8.058, 1.578, 7.088], [2.137, 1.899, 11.436], [3.839, 7.823, 10.596], [2.16, 9.079, 7.854], [0.265, 2.458, 6.894], [9.608, 6.411, 8.676], [4.755, 3.789, 8.445], [7.025, 3.768, 9.831], [2.044, 7.721, 12.452], [10.244, 10.281, 11.183], [3.973, 8.956, 6.046], [8.817, 4.04, 11.796], [6.451, 1.424, 6.965], [7.564, 1.727, 11.524], [0.295, 8.224, 16.49], [10.213, 9.863, 7.524], [10.065, 4.877, 11.212], [0.528, 3.859, 10.446], [1.187, 9.284, 5.446], [5.604, 6.049, 9.602], [3.47, 0.988, 11.275], [9.506, 5.06, 7.778], [9.48, 6.032, 10.237], [1.015, 6.748, 13.235], [5.422, 9.258, 8.364], [1.712, 4.614, 7.504], [3.032, 2.526, 6.771], [6.487, 8.022, 6.315], [5.645, 2.652, 6.253], [4.006, 6.392, 9.838], [9.346, 2.083, 6.227], [3.34, 6.514, 8.344], [2.411, 8.58, 6.318], [6.914, 4.845, 7.512], [7.094, 10.138, 13.128], [8.411, 7.38, 8.051], [3.25, 10.09, 12.088], [0.568, 9.428, 10.039], [0.997, 2.328, 10.37], [0.404, 7.352, 8.447], [8.251, 6.157, 5.728], [1.647, 2.975, 7.526], [6.047, 0.08, 6.162], [3.421, 8.463, 12.037], [5.942, 1.275, 8.498], [7.464, 3.302, 11.306], [10.173, 9.781, 5.903], [5.311, 0.044, 9.324], [8.738, 3.546, 5.744], [3.823, 0.501, 9.772], [0.667, 8.96, 8.468], [9.06, 9.193, 18.441], [2.684, 9.663, 18.547], [4.598, 2.01, 11.841], [1.909, 3.61, 15.904], [1.985, 4.618, 23.151], [8.982, 4.612, 23.157], [0.233, 0.477, 22.859], [0.238, 7.202, 24.252], [9.598, 7.235, 17.884], [6.27, 9.38, 16.136], [7.236, 5.727, 22.872], [0.149, 9.334, 20.282], [7.236, 0.478, 22.866], [5.488, 6.058, 24.683], [0.218, 3.199, 22.668], [3.734, 1.949, 24.252], [4.924, 5.451, 13.57], [1.983, 0.809, 24.669], [10.237, 7.577, 13.749], [5.482, 3.246, 24.636], [1.97, 9.769, 21.031], [1.993, 8.502, 24.615], [3.752, 8.451, 22.664], [0.23, 1.95, 24.251], [8.851, 4.742, 21.106], [3.743, 7.204, 24.251], [2.105, 9.562, 15.14], [8.989, 8.499, 24.629], [1.226, 3.095, 18.738], [1.989, 6.062, 24.675], [1.977, 3.248, 24.618], [5.489, 9.864, 23.147], [0.696, 4.444, 17.322], [8.985, 0.804, 24.677], [3.738, 0.478, 22.857], [5.493, 8.5, 24.627], [7.13, 10.414, 19.861], [2.125, 8.019, 17.407], [5.488, 4.613, 23.16], [4.627, 0.435, 14.896], [3.833, 10.049, 20.214], [3.366, 1.479, 19.973], [3.745, 3.453, 20.528], [5.48, 0.804, 24.675], [0.249, 10.186, 12.72], [2.022, 4.339, 20.978], [7.232, 1.95, 24.259], [6.513, 7.288, 14.78], [8.984, 9.863, 23.15], [4.042, 7.774, 16.926], [8.991, 6.056, 24.681], [3.742, 3.199, 22.671], [9.648, 5.657, 16.352], [3.74, 5.726, 22.867], [1.97, 1.249, 18.37], [8.843, 9.874, 20.96], [7.537, 0.808, 17.857], [1.007, 0.984, 16.587], [8.976, 3.247, 24.635], [7.23, 3.197, 22.674], [1.987, 9.868, 23.144], [4.613, 8.178, 13.098], [0.235, 5.724, 22.866], [5.939, 7.272, 16.748], [5.611, 9.641, 21.005], [9.422, 0.409, 17.379], [10.165, 5.32, 18.873], [5.338, 10.155, 18.653], [7.605, 7.025, 17.776], [10.497, 3.897, 20.389], [5.471, 4.28, 21.023], [0.232, 8.449, 22.666], [7.241, 7.204, 24.258], [7.387, 3.399, 20.5], [7.242, 8.448, 22.669], [6.855, 4.011, 18.647], [5.732, 2.678, 16.667], [5.506, 5.299, 16.827], [0.289, 0.44, 19.049], [9.526, 3.057, 16.649], [6.52, 1.625, 20.375], [5.617, 0.671, 16.944], [3.495, 1.168, 16.931], [4.3, 3.959, 12.17], [6.75, 5.901, 13.374], [0.096, 9.313, 14.573], [9.236, 10.315, 15.525], [7.765, 4.721, 14.481], [1.814, 6.164, 14.532], [5.709, 9.345, 14.22], [2.625, 0.928, 15.225], [2.979, 3.747, 13.62], [9.171, 2.535, 19.913], [1.907, 6.014, 17.308], [4.158, 3.78, 18.581], [8.184, 4.388, 16.438], [3.091, 4.889, 15.16], [0.715, 7.821, 19.094], [6.343, 4.002, 12.265]]}, "structure_after_r2SCAN": {"cell_angstrom": [10.5, 10.5, 30.0], "elements": "O O O O O O Si Si Si O O O Si O Si Si Si Si O O O O O Si O O O Si O O Si O O O Si O O O Si O O Si O O O O O Si Si O Si O O O O O Si O O Si O Si O Si Si Si O O Si O O O O Hf Hf O Hf Hf O O Hf O O O Hf O O O O O O O Hf O Hf O O O O O Hf Hf O O O Hf Hf Hf O Hf O Hf O O O Hf O Hf O O O O O Hf O O O O O Hf O O Hf O Hf O O O Hf O O Hf Hf O O O O O O O Sn O Sn Te Sn O O O Sn Te O O O O Te Te O O", "tags": "110011000000110100011000011101011011011011000001000010111000010101010111122221121222212121222121212221222112111121121212212111122212111111112212111111111111111111111111", "positions_angstrom": [[0.4, 5.556, 12.378], [3.442, 5.175, 10.776], [2.245, 6.961, 6.104], [9.739, 0.756, 5.317], [10.208, 1.337, 10.572], [6.031, 10.248, 10.7], [4.377, 3.445, 6.885], [8.325, 4.834, 6.665], [2.793, 5.748, 7.032], [3.972, 4.904, 6.253], [1.731, 2.239, 8.955], [9.006, 8.667, 5.645], [5.048, 4.306, 17.542], [8.565, 9.944, 11.119], [6.05, 4.673, 8.893], [7.246, 0.21, 11.659], [5.438, 9.182, 6.721], [8.047, 7.608, 6.442], [8.058, 1.578, 7.088], [2.063, 1.907, 11.414], [3.836, 7.828, 10.584], [2.16, 9.079, 7.854], [0.265, 2.458, 6.894], [9.608, 6.411, 8.676], [4.755, 3.789, 8.445], [7.033, 3.784, 9.825], [1.936, 7.774, 12.33], [10.149, 10.309, 11.178], [3.973, 8.956, 6.046], [8.743, 4.096, 11.836], [6.451, 1.424, 6.965], [7.452, 1.819, 11.607], [0.119, 8.474, 16.547], [10.213, 9.863, 7.524], [10.002, 4.893, 11.235], [0.446, 3.863, 10.448], [1.187, 9.284, 5.446], [5.589, 6.049, 9.596], [3.409, 1.025, 11.21], [9.506, 5.06, 7.778], [9.452, 6.045, 10.231], [0.953, 6.822, 13.191], [5.422, 9.258, 8.364], [1.712, 4.614, 7.504], [3.032, 2.526, 6.771], [6.487, 8.022, 6.315], [5.645, 2.652, 6.253], [3.995, 6.392, 9.834], [9.346, 2.083, 6.227], [3.34, 6.514, 8.344], [2.411, 8.58, 6.318], [6.914, 4.845, 7.512], [6.903, 10.232, 13.158], [8.411, 7.38, 8.051], [3.168, 10.126, 11.999], [0.479, 9.435, 10.033], [0.935, 2.34, 10.347], [0.404, 7.352, 8.447], [8.251, 6.157, 5.728], [1.647, 2.975, 7.526], [6.047, 0.08, 6.162], [3.327, 8.506, 11.978], [5.942, 1.275, 8.498], [7.366, 3.396, 11.358], [10.173, 9.781, 5.903], [5.278, 0.057, 9.315], [8.738, 3.546, 5.744], [3.778, 0.526, 9.707], [0.667, 8.96, 8.468], [8.719, 9.305, 18.402], [2.244, 10.06, 18.472], [4.528, 2.055, 11.771], [1.381, 3.789, 15.697], [1.424, 5.3, 22.973], [8.421, 5.294, 22.979], [-0.328, 1.158, 22.682], [-0.322, 7.883, 24.074], [9.274, 7.404, 17.867], [5.79, 9.619, 16.212], [6.675, 6.409, 22.694], [-0.428, 9.708, 20.228], [6.675, 1.16, 22.688], [4.927, 6.74, 24.506], [-0.343, 3.88, 22.49], [3.174, 2.63, 24.074], [4.643, 5.541, 13.557], [1.422, 1.49, 24.491], [10.182, 7.625, 13.742], [4.921, 3.928, 24.459], [1.364, 10.372, 20.872], [1.432, 9.183, 24.438], [3.191, 9.132, 22.486], [-0.331, 2.632, 24.073], [8.393, 5.281, 20.895], [3.182, 7.885, 24.074], [1.916, 9.728, 14.998], [8.428, 9.18, 24.451], [0.565, 3.294, 18.596], [1.428, 6.743, 24.497], [1.416, 3.93, 24.44], [4.928, 10.545, 22.97], [0.248, 4.665, 17.165], [8.424, 1.485, 24.499], [3.177, 1.16, 22.68], [4.932, 9.182, 24.449], [6.6, 11.448, 19.928], [1.797, 8.138, 17.693], [4.927, 5.294, 22.982], [4.355, 0.706, 14.8], [3.314, 10.558, 20.15], [2.755, 1.947, 19.801], [3.261, 3.915, 20.351], [4.919, 1.485, 24.497], [0.134, 10.234, 12.72], [1.462, 4.727, 20.746], [6.672, 2.631, 24.081], [6.188, 7.548, 14.832], [8.423, 10.544, 22.972], [3.79, 7.954, 17.629], [8.43, 6.738, 24.503], [3.182, 3.881, 22.493], [9.294, 6.038, 16.217], [3.179, 6.407, 22.689], [1.467, 1.513, 18.19], [8.322, 10.518, 20.79], [7.166, 1.124, 17.776], [0.569, 1.112, 16.342], [8.415, 3.928, 24.457], [6.67, 3.878, 22.496], [1.426, 10.549, 22.966], [4.489, 8.286, 13.092], [-0.326, 6.406, 22.688], [5.564, 7.567, 16.896], [5.14, 10.409, 20.918], [8.955, 0.403, 17.246], [9.662, 5.513, 18.719], [4.876, 10.9, 18.664], [7.271, 7.186, 17.746], [9.903, 4.11, 20.288], [4.854, 5.064, 20.835], [-0.328, 9.131, 22.488], [6.68, 7.885, 24.081], [6.714, 4.18, 20.398], [6.681, 9.129, 22.491], [6.37, 4.48, 18.455], [5.31, 3.029, 16.525], [5.088, 5.646, 16.586], [-0.247, 0.734, 18.835], [9.07, 3.458, 16.363], [5.55, 2.533, 20.301], [5.176, 1.041, 16.842], [3.04, 1.492, 16.743], [4.202, 3.982, 12.167], [6.358, 6.287, 13.357], [-0.093, 9.365, 14.599], [8.834, 10.211, 15.403], [7.519, 5.123, 14.314], [1.863, 6.293, 14.44], [5.443, 9.581, 14.244], [2.199, 1.109, 15.067], [2.806, 3.71, 13.541], [8.314, 2.836, 20.056], [1.493, 6.186, 17.291], [3.672, 4.183, 18.368], [7.796, 4.812, 16.252], [2.84, 4.814, 15.099], [0.353, 8.058, 19.183], [6.203, 4.168, 12.201]]}, "run_times": ["melt and quench of 2 cells with the learned potential PET-MAD, 64 runs (168 atoms): 2,907 to 5,144 s each on 4 vCPUs (AMD EPYC).", "r²SCAN relaxation, 128 runs (168 atoms): 144 to 926 s each on 16 vCPUs (AMD EPYC, Intel Xeon).", "HSE06 single point, 4 runs (168 atoms): 432 to 620 s each on 16 vCPUs (AMD EPYC)."]}